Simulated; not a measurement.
{"formula": "LaPtAgAl2", "space_group": "P4/nmm", "property": "relaxed structure and formation energy", "method": {"name": "r²SCAN", "program": "dft", "known_error": "On alloys and other crystals with few anions or none in our tests, it missed measured formation enthalpies by 0.05 eV per atom and volumes by 1.5% on average. Its competing phases and elements may have used one too. Put on one zero, their energies agreed within 0.13 meV per atom in nine of ten, but about one magnetic run in fifty ended in another state."}, "notes": ["A learned potential took the relaxation's first steps, and DFT finished it. No distortion of lower symmetry was looked for, except any that an order of spins or orbitals brings, so the crystal may be unstable against one.", "The values with spin–orbit coupling rest on a further run, with no atom moved. All the others leave it out.", "The hull is built from a list of measured and predicted phases of these elements, in the same method. Most of those were relaxed by a learned potential and then loosely by DFT, which in a few left the potential's cell as it was.", "In our tests the cohesive energies of 22 transition metals missed by 0.4 eV per atom on average, and a compound carries its elements' errors in proportion.", "The states at the Fermi level are averaged over about 0.1 eV.", "A label such as Al1 counts that element's sites, in the structure's order.", "The formation energy is relative to double hcp La, fcc Pt, fcc Ag and fcc Al.", "Our list of phases has no other structure of this formula, so none was compared."], "values": {"formation_energy_eV_per_atom": -0.833, "energy_above_hull_meV_per_atom": 3, "cohesive_energy_eV_per_atom": 4.77, "band_gap_eV": 0.0, "states_at_fermi_level_per_eV_per_atom": 0.61, "unenhanced_sommerfeld_coefficient_mJ_per_K2_per_mol_of_atoms": 1.45, "density_g_per_cm3": 8.06, "volume_Å3_per_atom": 20.42, "magnetic_order": "none", "formation_energy_with_spin_orbit_eV_per_atom": -0.83, "band_gap_with_spin_orbit_eV": 0.0, "states_at_fermi_level_with_spin_orbit_per_eV_per_atom": 0.62, "dimensions_of_bonding": 3, "is_polar": false, "nearest_neighbours_Å": {"Pt–Al": 2.48, "Ag–Al": 2.66, "La–Pt": 3.34}, "neighbours": {"La": "4 Pt at 3.34 Å, 8 Al (4 at 3.35 and 4 at 3.36 Å) and 4 Ag at 3.52 Å", "Pt": "5 Al (1 at 2.48 and 4 at 2.56 Å) and 4 La at 3.34 Å", "Ag": "4 Al at 2.66 Å, 4 Ag at 3.10 Å and 4 La at 3.52 Å [distorted cuboctahedron]", "Al1": "4 Pt at 2.56 Å, 4 Al at 3.10 Å and 4 La at 3.36 Å", "Al2": "1 Pt at 2.48 Å, 4 Ag at 2.66 Å and 4 La at 3.35 Å"}, "lowest_mixture_of_other_formulas": [{"formula": "LaPt2Al4", "space_group": "Pnma", "share_of_atoms": 0.384, "formation_energy_eV_per_atom": -1.05, "structure_is_by_analogy": true}, {"formula": "LaPtAl2", "space_group": "Cmcm", "share_of_atoms": 0.361, "formation_energy_eV_per_atom": -1.019, "structure_is_by_analogy": true}, {"formula": "La14Ag51", "space_group": "P-6", "share_of_atoms": 0.255, "formation_energy_eV_per_atom": -0.253, "structure_is_from": "the Materials Project"}], "energy_above_that_mixture_meV_per_atom": 3}, "structure": {"origin_choice": 2, "cell": {"a": 4.391, "c": 10.593}, "sites": [["La", "2c", 0.25, 0.25, 0.2602], ["Pt", "2c", 0.25, 0.25, 0.6248], ["Ag", "2a", 0.75, 0.25, 0], ["Al", "2b", 0.75, 0.25, 0.5], ["Al", "2c", 0.25, 0.25, 0.8585]], "relaxed_in": "r²SCAN", "before_relaxation": {"source": "a guess, made by putting other elements into another crystal's structure, and relaxing or resizing it with learned potentials", "space_group": "P4/nmm", "origin_choice": 2, "cell": {"a": 4.394, "c": 10.616}, "sites": [["La", "2c", 0.25, 0.25, 0.2565], ["Pt", "2c", 0.25, 0.25, 0.6198], ["Ag", "2a", 0.75, 0.25, 0], ["Al", "2b", 0.75, 0.25, 0.5], ["Al", "2c", 0.25, 0.25, 0.8566]]}}, "notes_on_the_results": {"notes": ["The relaxed crystal is itself among the listed phases, one built by analogy with a form of LaPdPtAl₂.", "No lower state came from starting with parallel or opposed spins."]}, "run_times": {"relaxation_and_ground_state": ["The learned potential PET-MAD, first guess at the structure, which DFT may not use (10 atoms): 10 s on 4 vCPUs (Intel Xeon).", "r²SCAN single point, 8 runs (10 atoms): from 8 s (196 k-points, light settings) to 24 s (192 k-points, spin-polarised, light settings) on 4 vCPUs (AMD EPYC), summing to 2.1 min.", "r²SCAN single point, 4 runs (20 atoms, spin-polarised, light settings): from 13 s (98 k-points) to 18 s (96 k-points) on 16 vCPUs (AMD EPYC), summing to 63 s.", "r²SCAN relaxation, 2 runs (10 atoms, 5 steps): 11 s (196 k-points) and 15 s (432 k-points) on 16 vCPUs (AMD EPYC).", "r²SCAN single point with band energies (10 atoms, 256 k-points, bands at 121 k-points): 11 s on 16 vCPUs (AMD EPYC).", "r²SCAN single point with density of states (10 atoms, 147 k-points, 1,176-point k-mesh for the density of states): 10 s on 16 vCPUs (AMD EPYC).", "r²SCAN+SOC single point with density of states (10 atoms, 147 k-points, 1,176-point k-mesh for the density of states): 26 s on 16 vCPUs (AMD EPYC).", "Together these used 45 vCPU-minutes."]}}